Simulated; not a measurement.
{"film": "amorphous In–Ga–Zn oxide (In:Ga:Zn = 1:3:6)", "defect": "one added H", "method": "Plane-wave PAW DFT in VASP 6.6.1, with the potentials In_d, Ga_d_GW, Zn, O and H, at 450 eV, in a periodic amorphous cell of about 72 metal atoms, made self-consistent at the one k-point (¼, ¼, ¼). Each run begins with a rough one in PBEsol, which in a charged cell gives a BRMIX warning, as it starts from neutral atoms. Every run is a single point at a structure that r²SCAN relaxed in our DFT code, in a cell that a learned potential had quenched. A defect's structure is a minimum from a search about one site. It needn't be the lowest there, nor its charge the stable one. The cell has one defect for about 100 O, and a uniform background cancels any charge. Its O are matched to the perfect film's by the least movement, which also names any vacant site, and a distance from the defect is from the nearest of that site and its H. r²SCAN and LAK are meta-GGAs, and HSE06 is a screened hybrid. A shift is a core electron's binding energy, as XPS sees it, less its element's mean in the perfect cell. An initial-state shift has no hole, and is that of the depth of r²SCAN's 1s level, for the metals too. A shift with the hole comes from the cost in total energy of taking an electron from one atom's O 1s, In 3d, Ga 2p or Zn 2p shell and out of the cell, while the valence electrons relax, without spin, and the atoms and the other core electrons are held. That cost less the 1s level's depth is set against its mean over eight O, or two atoms of that metal, drawn at random from the perfect cell, and the difference is added to the initial-state shift. A defect's cell is aligned with the perfect one on the levels of the half of the atoms that lie furthest from the defect. The atoms described are any hydroxyl's O, the nearest metal to any H on metal and, where electrons are trapped, the nearby metal or pair of metals whose spheres gain most s electrons in r²SCAN. Beside an H, those must also match the metals that hold the electrons in our DFT code. If that leaves no O or no metal, the most changed one is added, which is that within 4 Å whose 1s level the defect moves most, up or down. In, Ga and Zn count as bonded to O within 2.65, 2.35 and 2.5 Å, and to H within 2.45, 2.2 and 2.25, and H to O within 1.3.", "film's_making": "The film is modelled by 8 cubic, periodic and stoichiometric cells of 154 atoms, with no surface and no hydrogen of their own. A learned potential cooled each from a melt, at 10 K/ps from 1,900 to 700 K, at no pressure. r²SCAN relaxed the cells to zero pressure, though a cube keeps a shear stress of about 1 GPa, and aged them: it put a vacancy (neutral, and +2) or a proton at each O, or a hydride beside each metal atom, relaxed, undid that and relaxed again, and kept any form that was over 0.04 eV lower with no O–O or metal–metal bond. A wider search can still find lower ones. A sputtered or ALD film isn't made so, and its structure may differ.", "known_errors": "An initial-state shift can have the wrong sign beside a defect: in our first 450 or so defects, r²SCAN's hole added 0.4 to 1.0 eV at a hydroxyl, and took 0.3 to 1.0 eV from a metal with trapped electrons, 0.2 ± 0.1 from a hydride's metal and 0.1 ± 0.2 from an O beside a vacancy. Beside a charged defect that was alone, with no free carriers, the shifts would be roughly 0.2 eV higher for each positive charge and lower for each negative one, which can be 100% of them, and that isn't added. The few drawn atoms leave the zero of the shifts with a hole unsure by about 0.04 eV, or 8% of a shift of 0.5 eV. In five defects' cells, a cutoff of 600 eV or four k-points moved r²SCAN's shifts by at most 0.01 eV, or 2% of their mean size. Between gases, such shifts were within about 5% of those of PySCF with all electrons, though each metal had only two or three gases. No larger cell was tried, and no second code has repeated a film.", "lab_check": "Against hydroxyls' measured O 1s shifts in eight crystalline hydroxides and oxyhydroxides, r²SCAN's were 14% (0.16 eV) off on average, mostly too small, which passes our bar of 25%. LAK's and HSE06's were 12% off. In amorphous InGaZnO₄, ZnGa₂O₄ and ZnAl₂O₄, seven separations of O 1s from a metal's line, less the same in that metal's own oxide, were 92% (0.23 eV) off in r²SCAN, which misses that bar, though the sources themselves scatter by 0.1 to 0.3 eV. The shifts of metal–metal bonds in GaSe and InSe had the right sign and were 33% too small, but are too few for a test. No shift at a vacancy or a hydride was checked.", "series": "XPS shifts: added H atoms in amorphous In–Ga–Zn oxide (In:Ga:Zn = 1:3:6)", "cell": {"name": "cell 8, site 110", "atoms_with_no_defect": "In7 Ga21 Zn42 O84", "side_Å": 12.48, "film's_density_g/cm³": 5.44}, "charge": "−1", "hydrogen_is": "H on metal", "atoms_within_4_Å_of_the_defect_or_described_below,_by_their_numbers_in_this_cell,_xyz_in_Å": "H 154: 0.00 0.00 0.00; Zn 37: 1.24 -0.43 -1.10; Zn 64: -1.66 -0.36 -0.47; Zn 54: -0.20 1.71 0.87; Zn 42: 0.40 -2.00 1.26; O 110: -1.29 1.85 -0.82; O 98: 0.84 -2.30 -0.70; O 80: -1.56 -1.69 1.15; O 128: -0.59 0.81 2.52; O 144: 1.74 1.99 0.86; O 123: 1.18 1.01 -2.33; O 81: 1.74 -0.93 2.16; Ga 24: 2.84 0.51 1.20; O 150: 3.06 -0.71 -0.27; Ga 27: -0.09 2.36 -2.10; O 131: -1.92 -1.50 -2.06; O 104: -3.31 0.38 0.34; In 6: -2.58 -0.35 2.47; Zn 60: 0.43 -0.42 3.60; In 3: -0.79 -3.38 -1.59; Zn 43: 2.75 -2.74 -0.35; Zn 49: -3.22 2.18 -0.45; O 73: -0.48 3.43 1.83", "about_this_form": ["This form came from a search for H on metal, which usually isn't the lowest at this charge: in r²SCAN a hydroxyl beside a metal–metal bond is often lower.", "The film doesn't go back once this defect is undone, so its changes include a lasting rearrangement."], "atoms": [{"line": "O 1s of atom 110", "is": "the most changed O within 4 Å", "neighbours_(and_how_many_O_each_metal_has)": "Ga at 1.83 Å (4 O), Zn at 1.98 Å (4 O), Zn at 2.02 Å (4 O), Zn at 2.27 Å (4 O)", "from_the_defect_Å": 2.4, "in_the_perfect_film": "Ga at 1.86 Å (4 O), Zn at 2.02 Å (4 O), Zn at 2.03 Å (4 O), Zn at 2.11 Å (4 O)", "moved_from_there_Å": 0.32, "initial-state_shift_in_r²SCAN_eV": -0.11, "of_which_the_change_from_the_perfect_film_eV": -0.57, "shift_with_the_hole_eV": {"r²SCAN": -0.14, "LAK": -0.16, "HSE06": -0.15}}, {"line": "Zn 2p of atom 37", "is": "the nearest metal to an H on metal", "neighbours": "O at 1.89, 1.95 and 2.02 Å; H at 1.71 Å; nearest metal Zn at 2.86 Å", "from_the_defect_Å": 1.71, "in_the_perfect_film": "O at 1.89, 1.93, 2.05 and 2.10 Å; nearest metal Ga at 2.79 Å", "moved_from_there_Å": 0.31, "initial-state_shift_in_r²SCAN_eV": 0.59, "of_which_the_change_from_the_perfect_film_eV": 0.24, "shift_with_the_hole_eV": {"r²SCAN": 0.22, "LAK": 0.21, "HSE06": 0.25}}], "other_atoms_within_4_Å": {"columns": "the atom (and its neighbours), its distance from the defect in Å, its initial-state shift in r²SCAN, and the change in that from the perfect film, in eV", "rows": ["Zn 64 (4 O and 1 H, was 4 O) 1.76 0.19 0.13", "Zn 54 (4 O and 1 H, was 4 O) 1.93 -0.44 0.03", "Zn 42 (4 O) 2.40 -0.15 0.04", "O 98 (InZn3) 2.54 -0.23 -0.24", "O 80 (InZn3) 2.58 -0.54 -0.21", "O 128 (In2Zn2) 2.71 -0.56 -0.22", "O 144 (GaZn3) 2.78 -0.22 -0.21", "O 123 (GaZn2) 2.80 0.20 0.05", "O 81 (GaZn3) 2.93 -0.20 -0.05", "Ga 24 (5 O) 3.13 -0.09 0.00", "O 150 (InGaZn2) 3.15 0.11 0.10", "Ga 27 (4 O) 3.16 -0.19 -0.07", "O 131 (InGaZn2) 3.19 0.49 -0.08", "O 104 (InZn3) 3.35 -0.16 0.13", "In 6 (6 O) 3.59 -0.26 0.17", "Zn 60 (4 O) 3.65 0.14 0.00", "In 3 (5 O) 3.82 0.12 -0.14", "Zn 43 (4 O) 3.89 0.10 -0.03", "Zn 49 (4 O) 3.91 0.06 -0.20", "O 73 (InGaZn2, was GaZn2) 3.92 -0.48 -0.23"]}, "initial-state_shifts_in_r²SCAN_of_the_cell's_84_O": {"mean_change_from_the_perfect_film_of_the_11_within_4_Å_eV": -0.14, "greatest_eV": {"here": 1.18, "at_the_same_sites_in_the_perfect_film": 1.15}, "number_over_+0.8_eV": {"here": 2, "at_the_same_sites_in_the_perfect_film": 1}}, "rough_addition_to_the_shifts_beside_the_defect_if_it_were_alone,_with_no_background_or_free_carriers,_as_a_point_charge_in_the_film's_calculated_static_permittivity_eV": -0.23, "mean_seconds_for_one_hole_on_16_vCPUs,_with_the_last_two_starting_from_r²SCAN's_orbitals": {"the start in PBEsol": 249, "r²SCAN": 270, "LAK": 358, "HSE06": 2416}, "run_times": ["r²SCAN ground state, with core levels and field gradients, in VASP, 2 runs (154 to 155 atoms): 411 to 494 s each on 16 vCPUs (AMD EPYC, Intel Xeon).", "single points with a core hole in r²SCAN, then LAK, then HSE06, in VASP, 2 runs (155 atoms): 2,968 to 3,618 s each on 16 vCPUs (AMD EPYC, Intel Xeon).", "LAK ground state, with core levels and field gradients, in VASP (155 atoms): 864 s on 16 vCPUs (AMD EPYC).", "HSE06 ground state, with core levels and field gradients, in VASP (155 atoms): 3,607 s on 16 vCPUs (AMD EPYC)."]}